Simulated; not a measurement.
{"formula": "Ba2CuZn6Al", "space_group": "R-3m", "property": "orbital make-up of the electronic states", "method": {"name": "r²SCAN, with Löwdin's projections of the states", "program": "our DFT code", "known_error": "In our tests on 61 crystals, our DFT code and VASP agreed within 0.05 eV on a centre and 1 point on a share nine times in ten, but another choice of orbitals often changes a share by 10 to 60% of itself, and typically moves a centre by 0.1 eV, or by 0.3 for an early metal's d and 0.7 for a metal's p."}, "notes": ["Our DFT code projects the states on free atoms' orbitals, made orthogonal by Löwdin's method, and our own script averages over energy, so counts and shares are approximate.", "A shell's centre is the mean energy of the middle 80% of its filled states, over all its element's atoms, and its marks are the means around their 10% and 90% points. Its count includes its share of the bonds, so a formally empty shell has one too.", "In our tests against measurement (in arXiv:1505.05245 and arXiv:2007.11150), r²SCAN put the d states of Zn and Cd 1.6 to 3.2 eV too high.", "Energies are from the Fermi level, and states are counted down to −12 eV, or −17 for Ba 5p, Zn 3d and Al 3p. A shell may have gaps between its marks, so its centre is a mean and needn't be a level. Weight in a distant band can pull a mark far out, and the centre too.", "Densities of states are of both spins, and are converged to about 5%, except beside narrow peaks and in dips. Those at the Fermi level are averaged over about 0.1 eV, so beside a steep edge they take in its tail.", "The empty d shell of Ba is projected on for the shares, and not for the counts.", "The d shell of Ba is wide enough to take in part of the neighbours' states, so its weight at the Fermi level can be too high.", "These states are calculated without spin–orbit coupling, which would split Ba 5p."], "caution": "Some of these results are doubtful; see the notes after them.", "values": {"filled_shells": {"Ba 5p": {"electrons_per_atom": 6.0, "centre_eV": -13.89, "lower_mark_eV": -14.1, "upper_mark_eV": -13.7}, "Cu 3d": {"electrons_per_atom": 9.8, "centre_eV": -3.42, "lower_mark_eV": -4.1, "upper_mark_eV": -2.9}, "Zn 3d": {"electrons_per_atom": 10.0, "centre_eV": -7.45, "lower_mark_eV": -7.9, "upper_mark_eV": -7.1}, "Al 3p": {"electrons_per_atom": 3.6, "centre_eV": -2.36, "lower_mark_eV": -6.6, "upper_mark_eV": -0.4}}, "states_at_the_fermi_level_per_eV_per_atom": 0.49, "mean_states_per_eV_per_atom_in_ranges_from_the_fermi_level": {"−1.5 to 0 eV": 0.41, "−0.3 to 0 eV": 0.5, "0 to 0.3 eV": 0.47, "0 to 1.5 eV": 0.35}, "shares_at_the_fermi_level_percent": {"Ba 5d": 36, "Al 3p": 11, "Cu 3d": 2, "Zn 3d": 1, "the rest": 50}, "states_at_the_fermi_level_per_eV_per_atom_of_its_element": {"Ba 5d": 0.87, "Cu 3d": 0.087, "Zn 3d": 0.009, "Al 3p": 0.55}}, "structure": {"cell": {"a": 6.513, "c": 17.724}, "sites": [["Ba", "6c", 0, 0, 0.2041], ["Cu", "3a", 0, 0, 0], ["Zn", "18h", 0.134, 0.866, 0.6228], ["Al", "3b", 0, 0, 0.5]], "relaxed_in": "r²SCAN", "starting_structure": "a calculated one from the Alexandria database"}, "ground_state": {"method": "r²SCAN", "program": "our DFT code", "energy_above_hull_meV_per_atom": 45, "magnetic_order": "none"}, "notes_on_the_results": {"notes": ["Within 1.5 eV of the Fermi level the density of states, per eV and atom and averaged over about 0.1 eV, is highest (0.65) at −0.45 eV. It stays above half of that from −0.68 to +0.42 eV. Within 1.5 eV of the Fermi level it is lowest (0.20) at +0.75 eV.", "The rest of the states lies in shells that aren't named, such as most elements' outer s, or in no orbital, as between the atoms. At the Fermi level it is so large that the named shells are a poor description. Most metals' empty p shells aren't projected on, so their neighbours' counts and shares take in part of that weight."]}, "run_times": {"this_property": ["Our DFT code, r²SCAN single point with density of states, 2 runs (10 atoms, 7×7×7 k-mesh, 12×12×12 k-mesh for the density of states): 18 to 32 s each on 16 vCPUs.", "Of these, the runs added for the analysis of the shells (methods run: r²SCAN) used 4.8 vCPU-minutes.", "Of these, the runs added for the analysis of the Fermi level (methods run: r²SCAN) used 8.5 vCPU-minutes.", "A calculation may also rest on runs that weren't added for it."]}}